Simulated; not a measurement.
{"formula": "Mn2FeWO6", "space_group": "P1", "property": "electronic permittivity and Born charges", "method": {"name": "HSE06 perturbation theory, with the ions held, on the structure from r²SCAN+U (U = 1.7 eV on Mn, 2.5 eV on Fe and 3 eV on W), in its magnetic order", "program": "dft", "known_error": "In our tests of HSE06 on 15 magnetic insulators, beside four in which it gave no value or didn't finish, the electronic permittivity was typically 6% from the measured one, and no crystal's mean error was much over 10%, except in two compounds of Eu, whose values were 20 and 51% too high."}, "notes": ["The indices and the reflectance, at normal incidence, hold well below the gap and above the vibrations, and the polarisability is by Clausius and Mossotti's relation. A single permittivity is a mean over directions, and the single index and the reflectance follow from the mean electronic permittivity. The principal indices are listed lowest first, and the birefringence is their spread.", "Tensors have x along a and y in the plane of a and b, and a Born tensor is that of the atom at its site's listed position, with a row for each direction of the field. An element's sites are numbered in the structure's order.", "The structure's stability wasn't tested in HSE06.", "The values leave out spin–orbit coupling.", "The remaining notes are on the crystal's structure and ground state.", "In our tests on oxides, the gap in r²SCAN with a U missed measured ones by 0.5 eV on average, and was about as often too wide as too narrow.", "With spin–orbit coupling a gap in r²SCAN+U is usually too narrow, so it needn't be nearer the real one than the gap without.", "r²SCAN+U can choose the wrong magnetic order, or give one to a crystal that really has none.", "With a U, an order of the d orbitals can distort a crystal far more than it really does."], "caution": "The crystal's structure or ground state is in some doubt; see the notes after the results.", "values": {"electronic_permittivity": 5.09, "refractive_index": 2.26, "principal_refractive_indices": [2.215, 2.267, 2.287], "birefringence": 0.072, "reflectance_below_the_gap": 0.149, "electronic_polarisability_Å3_per_formula_unit": 15.6, "electronic_permittivity_tensor": [[5.11, 0.06, -0.05], [0.06, 5.1, 0.15], [-0.05, 0.15, 5.07]], "born_charges_e": [{"site": "Mn1", "mean": 2.41, "tensor": [[2.72, -0.1, -0.01], [0.14, 2.76, -0.02], [0.02, 0.01, 1.75]]}, {"site": "Mn2", "mean": 2.52, "tensor": [[2.38, -0.27, -0.02], [0.26, 2.38, 0.06], [0.01, 0.04, 2.79]]}, {"site": "Fe", "mean": 2.67, "tensor": [[2.94, 0.32, 0.21], [-0.49, 2.33, -0.12], [0.2, -0.07, 2.75]]}, {"site": "W", "mean": 7.69, "tensor": [[7.75, -0.1, 0.03], [0.12, 7.74, 0.24], [-0.08, 0.24, 7.56]]}, {"site": "O1", "mean": -2.58, "tensor": [[-3.24, 0.1, 1.08], [-0.08, -1.81, 0.38], [0.89, 0.34, -2.69]]}, {"site": "O2", "mean": -2.55, "tensor": [[-2.42, 0.86, -0.66], [0.91, -2.82, 1.01], [-0.92, 1.23, -2.41]]}, {"site": "O3", "mean": -2.57, "tensor": [[-2.23, 0.58, -0.82], [0.6, -2.83, 0.67], [-0.73, 0.52, -2.65]]}, {"site": "O4", "mean": -2.47, "tensor": [[-3.65, -0.09, 1.13], [-0.09, -1.57, -0.07], [1.46, -0.05, -2.19]]}, {"site": "O5", "mean": -2.55, "tensor": [[-2.21, -0.56, -0.3], [-0.69, -2.72, -1.18], [-0.22, -1.0, -2.73]]}, {"site": "O6", "mean": -2.56, "tensor": [[-2.03, -0.73, -0.64], [-0.68, -3.45, -0.97], [-0.63, -1.27, -2.19]]}]}, "structure": {"cell": {"a": 5.286, "b": 5.292, "c": 5.53, "alpha": 117.43, "beta": 91.47, "gamma": 119.3}, "sites": [["Mn", "1a", 0, 0, 0], ["Mn", "1a", 0.4925, 0.9879, 0.4834], ["Fe", "1a", 0.7721, 0.546, 0.3276], ["W", "1a", 0.2813, 0.5623, 0.8448], ["O", "1a", 0.0815, 0.7247, 0.1225], ["O", "1a", 0.1635, 0.7041, 0.6335], ["O", "1a", 0.399, 0.4705, 0.1296], ["O", "1a", 0.5326, 0.4598, 0.6458], ["O", "1a", 0.6447, 0.0334, 0.1155], ["O", "1a", 0.9291, 0.1088, 0.6478]], "relaxed_in": "r²SCAN+U (U = 1.7 eV on Mn, 2.5 eV on Fe and 3 eV on W)", "starting_structure": "a calculated one from the Materials Project"}, "ground_state": {"method": "r²SCAN+U", "program": "dft", "energy_above_hull_meV_per_atom": 33, "magnetic_order": "antiferromagnetic"}, "notes_on_the_results": {"notes": ["The remaining notes are on the crystal's structure and ground state.", "The crystal's relaxation began in space group R3 with 10 atoms in the primitive cell, and didn't keep that symmetry.", "The lowest calculated mixture of competing phases rests on the fitted energy of Fe, with which that metal's compounds are usually off by 0.1 eV for each of its atoms, and seldom by over 0.3. Alloys and other metal-rich compounds of Fe are left out in r²SCAN+U, and one of them might lower the mixture."]}, "run_times": {"this_property": ["HSE06 single point (20 atoms, 24 k-points, spin-polarised): 10 min on 16 vCPUs (AMD EPYC).", "HSE06 DFPT permittivity and Born charges with their ground state (20 atoms, 24 k-points, spin-polarised): 53 min on 32 vCPUs (AMD EPYC).", "Together these used 31 vCPU-hours."]}}